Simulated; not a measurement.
{"formula": "CuC3N3H4Br", "space_group": "P-1", "property": "band gap", "method": {"name": "HSE06, without phonons or spin–orbit coupling, but for the values that name the coupling", "program": "dft", "known_error": "In our tests on 80 compounds of Cu or Ag, HSE06 missed the measured gap by 0.35 eV on average, and was usually too narrow."}, "notes": ["Coordinates of k are in the reciprocal axes of the conventional cell.", "The remaining notes are on the crystal's structure and ground state.", "r²SCAN binds monovalent Cu in halides too weakly against divalent Cu and the metal, by 0.3 to 0.5 eV for each Cu atom in our tests against measurement. So it makes the real CuCl, CuBr and CuI unstable, and halides with less Cu too stable."], "values": {"band_gap_eV": 3.88, "gap_type": "indirect", "valence_top_at": "zone-boundary point k = (0, 0.5, 0)", "conduction_bottom_at": "zone-boundary point k = (0.5, 0, 0.5)", "least_direct_gap_eV": 3.94, "least_direct_gap_at": "zone-boundary point k = (0, 0.5, 0)", "band_gap_with_spin_orbit_eV": 3.87}, "structure": {"cell": {"a": 6.063, "b": 6.665, "c": 7.411, "alpha": 83.05, "beta": 71.29, "gamma": 86.72}, "sites": [["Cu", "2i", 0.0165, 0.2598, 0.4766], ["C", "2i", 0.2836, 0.8064, 0.7632], ["C", "2i", 0.3447, 0.1275, 0.6948], ["C", "2i", 0.4446, 0.0528, 0.0899], ["N", "2i", 0.1667, 0.8753, 0.6461], ["N", "2i", 0.2047, 0.0816, 0.6033], ["N", "2i", 0.3982, 0.9595, 0.7964], ["H", "2i", 0.291, 0.6523, 0.8252], ["H", "2i", 0.282, 0.9807, 0.1777], ["H", "2i", 0.4135, 0.2749, 0.6895], ["H", "2i", 0.4101, 0.2125, 0.0547], ["Br", "2i", 0.2244, 0.5438, 0.2511]], "relaxed_in": "r²SCAN+rVV10", "starting_structure": "a measured one from the Crystallography Open Database"}, "ground_state": {"method": "r²SCAN+rVV10", "program": "dft", "energy_above_hull_meV_per_atom": 232, "band_gap_eV": 2.48, "magnetic_order": "none"}, "notes_on_the_results": {"notes": ["The gap with spin–orbit coupling is HSE06's, less the 0.01 eV that the coupling takes from the gap in r²SCAN on this structure."]}, "run_times": {"this_property": ["HSE06 single point with band energies (24 atoms, 36 k-points, bands at 8 k-points): 40 s on 16 vCPUs (AMD EPYC).", "r²SCAN single point (24 atoms, 36 k-points): 13 s on 4 vCPUs (AMD EPYC).", "r²SCAN single point (24 atoms, 144 k-points): 15 s on 16 vCPUs (AMD EPYC).", "r²SCAN single point with band energies, 2 runs (24 atoms, 36 k-points): 8 s (bands at 67 k-points) and 13 s (bands at 155 k-points) on 16 vCPUs (AMD EPYC).", "r²SCAN+SOC single point with band energies (24 atoms, 36 k-points, with a search for the band edges over many further k-points): 13 s on 16 vCPUs (AMD EPYC).", "Together these used 25 vCPU-minutes.", "Of these, the runs added for a study of the band edges with spin–orbit coupling (methods run: r²SCAN, r²SCAN+SOC) used 14 vCPU-minutes.", "A calculation may also rest on runs that weren't added for it."]}}